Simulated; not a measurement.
{"formula": "Tl3Bi2NpSe6", "space_group": "C2/m", "property": "effective masses", "method": {"name": "r²SCAN+rVV10 without spin–orbit coupling or phonons, as the bare bands' conductivity masses, averaged over each edge's carriers at 300 K", "program": "The DFT code and BoltzTraP2 26.3.1"}, "notes": ["A carrier's mass is the harmonic mean over directions.", "The distance to the next band is the least at one k-point, among the states within 0.1 eV of the edge.", "The masses are averaged over magnetic domains.", "The moments are held in their order, which a real crystal may have lost at 300 K. Another order, even of nearly the same energy, can halve or double a heavy mass.", "In reality an actinide's 5f bands are much changed by spin–orbit coupling and by correlation, which are left out, so the figures for any edge that is made of them are only a rough guide.", "The remaining notes are on the crystal's structure and ground state.", "A partly filled 5f shell has several states in r²SCAN, and a calculation can end in one that is up to 0.1 eV per atom above the lowest, with another gap and another ranking of the magnetic orders.", "The ground state's moments on neptunium are the spins alone, without the orbital moments that spin–orbit coupling brings. The real moments on neptunium, and their order, may be quite different, or they may vanish.", "r²SCAN puts the filled 5f levels of neptunium too high and the empty ones too low, so the real gap may be much wider than r²SCAN's.", "The ground state's band edges weren't searched for again with spin–orbit coupling, so its gap with that may be too wide. The ground state's two gaps alone don't show whether spin–orbit coupling has inverted the bands.", "With spin–orbit coupling a gap in r²SCAN+rVV10 is usually too narrow, unless the bands are inverted, so it needn't be nearer the real one than the gap without.", "r²SCAN+rVV10 can choose the wrong magnetic order, or give one to a crystal that really has none."], "caution": "Some of these results are doubtful; see the notes after them.", "structure": {"cell": {"a": 7.354, "b": 12.735, "c": 8.007, "beta": 107.86}, "sites": [["Tl", "2a", 0, 0, 0], ["Tl", "4g", 0, 0.334, 0], ["Bi", "4h", 0, 0.1664, 0.5], ["Np", "2d", 0, 0.5, 0.5], ["Se", "4i", 0.2394, 0, 0.7149], ["Se", "8j", 0.2385, 0.3338, 0.7167]], "relaxed_in": "r²SCAN+rVV10", "starting_structure": "a calculated one from the Alexandria database"}, "values": {"electron_mass_mₑ": 0.25, "electron_masses_by_direction_mₑ": {"at 11° from [10−1]": 0.15, "along b": 0.34, "at 16° from [101]": 0.41}, "electron_density_of_states_mass_mₑ": 0.27, "effective_density_of_conduction_states_at_300_K_per_cm3": 3.5e+18, "distance_to_the_next_conduction_band_of_its_spin_eV": 0.74, "hole_mass_mₑ": 4.7, "hole_masses_by_direction_mₑ": {"at 6° from the normal to the ab plane": 2.9, "along b": 5.7, "at 6° from a": 9.0}, "hole_density_of_states_mass_mₑ": 4.2, "effective_density_of_valence_states_at_300_K_per_cm3": 2.2e+20, "distance_to_the_next_valence_band_of_its_spin_eV": 0.14}, "ground_state": {"method": "r²SCAN+rVV10", "program": "dft", "energy_above_hull_meV_per_atom": 3, "magnetic_order": "antiferromagnetic", "kind_of_order_is_decided_in_this_method": false}, "notes_on_the_results": {"notes": ["Spin–orbit coupling, which is left out, takes much of r²SCAN+rVV10's gap, so the real masses may be far from these, and even several times lighter.", "The gap of these bands, 0.55 eV, is well under HSE06's, 1.06, so a light band's mass is probably too light.", "The magnetic cell is twice as large as the crystal's primitive cell. That folds the bands, so the next band can be the same one, brought from another wavevector.", "The remaining notes are on the crystal's structure and ground state.", "The magnetic order is undecided, since the orders that were compared may have ended in different structures or states."], "on_the_method": {"known_error": "We have no test on magnets or on bands as narrow as its holes', whose masses depend strongly on the functional, and whose real carriers often hop as small polarons."}}, "run_times": {"this_property": ["r²SCAN+rVV10 single point with band energies, 7 runs (24 atoms, 72 k-points, spin-polarised): from 1.8 min (bands at 1 k-point) to 23 min (bands at 149 k-points) on 16 vCPUs, summing to 74 min.", "BoltzTraP2, band interpolation and Boltzmann transport (24 atoms, 12 bands, 688 irreducible k-points): 31 s on 4 vCPUs (AMD EPYC).", "Together these used 20 vCPU-hours."]}}